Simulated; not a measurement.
{"formula": "Na3NiIn2O6", "space_group": "C2/m", "property": "Bader charges", "method": {"name": "r²SCAN+U (U = 2.4 eV on Ni), with Bader's analysis of the density", "program": "our DFT code", "known_error": "In our tests on over 100 crystals, our DFT code's and VASP's mean charges of an element differed by 0.01 e in the median, and by about 0.3 e at most, in perchlorates, where our DFT code's match a calculation with all the electrons."}, "notes": ["Sites are numbered by element in the order of the structure's list, and are given only where an element's atoms differ by 0.05 e or more.", "A Bader charge is not an oxidation state: in a salt it's usually smaller, and in an alloy it also counts how the atoms share the space.", "Our own script averages the atoms' charges, and gives any maximum of the density on a bond between two like atoms of a non-metal or metalloid to those atoms.", "The remaining notes are on the crystal's structure and ground state.", "In our tests on oxides, the gap in r²SCAN with a U missed measured ones by 0.5 eV on average, and was about as often too wide as too narrow.", "r²SCAN+U can choose the wrong magnetic order, or give one to a crystal that really has none."], "caution": "The crystal's structure or ground state is in some doubt; see the notes after the results.", "values": {"mean_charges_e": {"Na": 0.86, "Ni": 1.41, "In": 1.87, "O": -1.29}, "charges_of_unlike_sites_e": {"O1": -1.24, "O2": -1.32}, "mean_basin_volumes_Å3": {"Na": 7.8, "Ni": 8.1, "In": 11.7, "O": 13.9}}, "structure": {"cell": {"a": 5.406, "b": 9.53, "c": 5.658, "beta": 108.07}, "sites": [["Na", "2a", 0, 0, 0], ["Na", "4g", 0, 0.337, 0], ["Ni", "2d", 0, 0.5, 0.5], ["In", "4h", 0, 0.1694, 0.5], ["O", "4i", 0.2663, 0, 0.6954], ["O", "8j", 0.2322, 0.341, 0.7146]], "relaxed_in": "r²SCAN+U (U = 2.4 eV on Ni)", "starting_structure": "a calculated one from the Alexandria database"}, "ground_state": {"method": "r²SCAN+U", "program": "our DFT code", "energy_above_hull_meV_per_atom": 41, "magnetic_order": "antiferromagnetic", "kind_of_order_is_decided_in_this_method": false}, "notes_on_the_results": {"notes": ["The remaining notes are on the crystal's structure and ground state.", "The magnetic order is undecided, since the lowest states are too close to rank with confidence.", "The gap depends on the order: in r²SCAN+U and on the same k-points, another state, with a net moment of 1.0 μB per formula unit, has a gap that is 0.16 eV narrower."]}, "run_times": {"this_property": ["Our DFT code, r²SCAN+U single point with Bader charges (24 atoms, 144 k-points, spin-polarised): 2.3 min on 16 vCPUs (Intel Xeon)."]}}